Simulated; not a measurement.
{"formula": "LiY3GeS7", "space_group": "P6_3", "property": "relaxed structure and formation energy", "method": {"name": "r²SCAN", "program": "dft", "known_error": "On compounds other than oxides and halides in our tests, it missed measured formation enthalpies by 0.06 eV per atom and volumes by 1.6% on average. Its competing phases and elements may have used any of our builds. Put on one zero, their energies agreed within 0.13 meV per atom in nine of ten, but about one magnetic run in fifty ended in another state."}, "notes": ["A learned potential took the relaxation's first steps, and DFT finished it. No distortion of lower symmetry was looked for, except any that an order of spins or orbitals brings, so the crystal may be unstable against one.", "The hull is built from a list of measured and predicted phases of these elements, in the same method. Most of those were relaxed by a learned potential and then loosely by DFT, which in a few left the potential's cell as it was.", "In our tests the cohesive energies of 22 transition metals missed by 0.4 eV per atom on average, and a compound carries its elements' errors in proportion.", "A label such as S1 counts that element's sites, in the structure's order.", "Our list of phases has no other structure of this formula, so none was compared.", "The gap in r²SCAN is typically 20 to 30% too narrow, by our tests."], "structure": {"cell": {"a": 9.752, "c": 5.941}, "sites": [["Li", "2a", 0, 0, 0], ["Y", "6c", 0.1429, 0.3605, 0.203], ["Ge", "2b", "1/3", "2/3", 0.627], ["S", "2b", "1/3", "2/3", -0.0025], ["S", "6c", 0.1021, 0.2485, 0.7716], ["S", "6c", 0.0966, 0.5734, 0.4691]], "relaxed_in": "r²SCAN", "before_relaxation": {"source": "a guess, made by putting other elements into another crystal's structure, and relaxing or resizing it with learned potentials", "space_group": "P6_3", "cell": {"a": 9.89, "c": 5.733}, "sites": [["Li", "2a", 0, 0, 0], ["Y", "6c", 0.1318, 0.3578, 0.2259], ["Ge", "2b", "1/3", "2/3", 0.6449], ["S", "2b", "1/3", "2/3", 0.0242], ["S", "6c", 0.0941, 0.2488, 0.7629], ["S", "6c", 0.0997, 0.5808, 0.4845]]}}, "values": {"formation_energy_eV_per_atom": -1.822, "energy_above_hull_meV_per_atom": 0, "cohesive_energy_eV_per_atom": 5.03, "band_gap_eV": 2.52, "gap_is_direct": false, "least_direct_gap_eV": 2.55, "density_g_per_cm3": 3.87, "volume_Å3_per_atom": 20.39, "magnetic_order": "none", "dimensions_of_bonding": 3, "is_polar": true, "nearest_neighbours_Å": {"Ge–S": 2.2, "Li–S": 2.51, "Y–S": 2.71}, "neighbours": {"Li": "6 S (3 at 2.51 and 3 at 2.66 Å) [LiS₆ octahedron, angles 87 to 93°]", "Y": "8 S (7 at 2.71 to 3.05 and 1 at 3.51 Å) and 1 Li at 3.30 Å [1 more S at 4.01 Å]", "Ge": "4 S (1 at 2.20 and 3 at 2.22 Å) [GeS₄ tetrahedron, angles 103 to 115°]", "S1": "1 Ge at 2.20 Å and 3 Y at 2.88 Å", "S2": "2 Li at 2.51 and 2.66 Å and 4 Y (3 at 2.71 to 2.78 and 1 at 3.51 Å)", "S3": "1 Ge at 2.22 Å and 3 Y (1 at 2.82, 1 at 2.88 and 1 at 3.05 Å)"}, "shortest_distances_of_other_pairs_Å": {"Li–Li": 2.97, "Y–Ge": 3.63}, "lowest_mixture_of_other_formulas": [{"formula": "Y2S3", "space_group": "Ia-3", "share_of_atoms": 0.625, "formation_energy_eV_per_atom": -2.408, "structure_is_by_analogy": true}, {"formula": "Li2GeS3", "space_group": "Cmc2_1", "share_of_atoms": 0.25, "formation_energy_eV_per_atom": -1.029, "structure_is_by_analogy": true}, {"formula": "GeS2", "space_group": "P2_1/c", "share_of_atoms": 0.125, "formation_energy_eV_per_atom": -0.402, "structure_is_from": "the Materials Project"}], "energy_above_that_mixture_meV_per_atom": -9}, "measured": ["Measured: density 3.962 g/cm³ (hexagonal, X-ray density)."], "notes_on_the_results": {"notes": ["Through its 6 S, Li shares faces with 2 Li and 6 Y, and corners with 6 Y. Through its 8 S, Y shares faces with 2 Li and 2 Y, edges with 4 Y and 1 Ge, and corners with 2 Li, 6 Y and 2 Ge. Through its 4 S, Ge shares edges with 3 Y, and corners with 6 Y.", "The formation energy is relative to bcc Li, hcp Y (ferromagnetic in r²SCAN, unlike the real metal; the moments lower that metal by about 40 meV per Y atom), diamond Ge and orthorhombic S₈.", "The Y₂S₃ in the mixture lies 9 meV per atom below a measured form, which is in space group P2_1/m (COD 4030479).", "No moments survive from a start with parallel spins.", "The band gap is indirect, from a point near k = (0, 0, 0.1) to a point near k = (0, 0, 0.34). At their nearest, the two edges' k-points lie 0.26 Å⁻¹ apart. The least direct gap lies at a point near k = (0, 0, 0.34). Here k is in the reciprocal axes of the conventional cell."]}, "run_times": {"relaxation_and_ground_state": ["The learned potential PET-MAD, first guess at the structure, which DFT may not use (24 atoms): 9 s on 4 vCPUs (AMD EPYC).", "r²SCAN single point (24 atoms, 36 k-points, spin-polarised): 45 s on 4 vCPUs (Intel Xeon).", "r²SCAN single point (24 atoms, 112 k-points): 5 s on 16 vCPUs (AMD EPYC).", "r²SCAN relaxation (24 atoms, 36 k-points, 6 steps): 16 s on 16 vCPUs (Intel Xeon).", "r²SCAN single point with band energies, 2 runs (24 atoms, 36 k-points): 16 s (bands at 18 k-points) and 33 s (bands at 54 k-points) on 16 vCPUs (Intel Xeon).", "Together these used 22 vCPU-minutes."]}}